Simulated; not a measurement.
{"formula": "Cs2LiGdBr6", "space_group": "Fm-3m", "property": "relaxed structure and formation energy", "method": {"name": "r²SCAN+rVV10", "program": "dft"}, "notes": ["A learned potential took the relaxation's first steps, and DFT finished it. No distortion of lower symmetry was looked for, except any that an order of spins or orbitals brings, so the crystal may be unstable against one.", "The hull is built from a list of measured and predicted phases of these elements, in the same method. Most of those were relaxed by a learned potential and then loosely by DFT, which in a few left the potential's cell as it was.", "Our list of phases has no other structure of this formula, so none was compared.", "The gap of a halide in r²SCAN+rVV10 is typically 25 to 35% too narrow, by our tests.", "r²SCAN+rVV10 can choose the wrong magnetic order, or give one to a crystal that really has none."], "caution": "Some of these results are doubtful; see the notes after them.", "values": {"formation_energy_eV_per_atom": -2.082, "energy_above_hull_meV_per_atom": 0, "cohesive_energy_eV_per_atom": 3.72, "band_gap_eV": 3.45, "gap_is_direct": true, "least_direct_gap_eV": 3.45, "density_g_per_cm3": 4.53, "volume_Å3_per_atom": 33.31, "magnetic_order": "ferromagnetic", "kind_of_order_is_decided_in_this_method": false, "net_moment_μB_per_formula_unit": 7.0, "dimensions_of_bonding": 3, "is_polar": false, "nearest_neighbours_Å": {"Li–Br": 2.7, "Gd–Br": 2.8, "Cs–Br": 3.89}, "neighbours": {"Cs": "12 Br at 3.89 Å [CsBr₁₂ cuboctahedron]", "Li": "6 Br at 2.70 Å [LiBr₆ octahedron]", "Gd": "6 Br at 2.80 Å [GdBr₆ octahedron]", "Br": "1 Li at 2.70 Å, 1 Gd at 2.80 Å and 4 Cs at 3.89 Å"}, "lowest_mixture_of_other_formulas": [{"formula": "Cs3Gd2Br9", "space_group": "R-3c", "share_of_atoms": 0.467, "formation_energy_eV_per_atom": -2.148, "structure_is_by_analogy": true}, {"formula": "Cs3GdBr6", "space_group": "C2/c", "share_of_atoms": 0.333, "formation_energy_eV_per_atom": -2.138, "structure_is_by_analogy": true}, {"formula": "LiBr", "space_group": "Fm-3m", "share_of_atoms": 0.2, "formation_energy_eV_per_atom": -1.736, "structure_is_from": "the Materials Project"}], "energy_above_that_mixture_meV_per_atom": -19}, "structure": {"cell": {"a": 11.004}, "sites": [["Cs", "8c", 0.25, 0.25, 0.25], ["Li", "4a", 0, 0, 0], ["Gd", "4b", 0.5, 0.5, 0.5], ["Br", "24e", 0.2457, 0, 0]], "relaxed_in": "r²SCAN+rVV10", "before_relaxation": {"source": "a calculated one from the Open Quantum Materials Database", "space_group": "Fm-3m", "cell": {"a": 11.219}, "sites": [["Cs", "8c", 0.25, 0.25, 0.25], ["Li", "4a", 0, 0, 0], ["Gd", "4b", 0.5, 0.5, 0.5], ["Br", "24e", 0.2484, 0, 0]]}}, "notes_on_the_results": {"notes": ["Another state ties with parallel spins, which are shown by convention.", "Through its 6 Br, Li shares corners with 6 Gd. Through its 6 Br, Gd shares corners with 6 Li. That count leaves out Cs.", "The formation energy is relative to bcc Cs, bcc Li, ferromagnetic hcp Gd and solid Br₂.", "The relaxed crystal is itself among the listed phases, one built by analogy with a form of Cs₂LiYBr₆.", "The magnetic order is undecided, since the lowest states are too close to rank with confidence. The spins lie 7.8 Å or more apart and hardly couple, so they would be paramagnetic at all but the lowest temperatures.", "The band gap is direct, at Γ. Both edges of the gap belong to the minority spin."], "on_the_method": {"known_error": "On compounds with a large volume per atom in our tests, it missed measured formation enthalpies by 0.06 eV per atom and volumes by 1.7% on average. Its competing phases and elements may have used any of our builds. Put on one zero, their energies agreed within 0.13 meV per atom in nine of ten, but about one magnetic run in fifty ended in another state."}}, "run_times": {"relaxation_and_ground_state": ["The learned potential PET-OMat, first guess at the structure, which DFT may not use (10 atoms): 7 s on 4 vCPUs (Intel Xeon).", "r²SCAN+rVV10 single point, 7 runs (spin-polarised): from 7 s (10 atoms, 3×3×3 k-mesh, light settings) to 25 s (20 atoms, 16 k-points, light settings) on 4 vCPUs, summing to 93 s.", "r²SCAN+rVV10 single point (20 atoms, 64 k-points, spin-polarised): 11 s on 16 vCPUs (AMD EPYC).", "r²SCAN+rVV10 relaxation (10 atoms, 3×3×3 k-mesh, spin-polarised, 5 steps): 31 s on 4 vCPUs (Intel Xeon).", "r²SCAN+rVV10 single point with band energies (10 atoms, 128 k-points, bands at 20 k-points, spin-polarised): 7 s on 16 vCPUs (AMD EPYC).", "r²SCAN+rVV10 single point with band energies (10 atoms, 128 k-points, bands at 2 k-points, spin-polarised): 19 s on 4 vCPUs (Intel Xeon).", "Together these used 15 vCPU-minutes."]}}